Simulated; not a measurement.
{"formula": "AlTiV2O6", "space_group": "R3", "property": "magnetic ordering temperature, exchange couplings and magnons", "method": {"name": "r²SCAN+U (U = 1.4 eV on Ti and 1 eV on V) fit to collinear orders' energies, with a classical Monte Carlo", "program": "The DFT code and UppASD 6.0.2", "known_error": "On oxides and fluorides with a U it was mostly too low, and came within a quarter of the measured ordering temperature for 7 of 9 in our first test but only 1 of 11 in a second, where it gave 0.1 to 2 times the measured one, and it was far too high for a ferromagnetic iodide."}, "notes": ["The couplings are from the energies of collinear orders, with the relaxed crystal held. 17 runs were made, in cells of up to 20 atoms. The k-meshes have 96 to 216 points.", "The magnons are from linear spin-wave theory without anisotropy.", "The Curie–Weiss temperature is much rougher than an ordering temperature, and can have the wrong sign where couplings compete.", "A coupling's neighbours are the number of such pairs that an atom of its first site has, on average.", "With a U the couplings and magnons may still be too strong. Classical spins order too low, which can hide that in the temperature.", "An element's sites are numbered as they come in the structure.", "The remaining notes are on the crystal's structure and ground state.", "In our tests on oxides, the gap in r²SCAN with a U missed measured ones by 0.5 eV on average, and was about as often too wide as too narrow.", "r²SCAN+U can choose the wrong magnetic order, or give one to a crystal that really has none."], "caution": "Some of these results are doubtful; see the notes after them.", "values": {"neel_temperature_K": 89, "mean_field_temperature_K": 147, "curie_weiss_temperature_K": 86, "model_keeps_the_order": true, "magnon_bandwidth_meV": 65, "fastest_magnon_speed_km_per_s": 3.6, "mean_spins_with_what_they_induce_μB": {"V1": 3.0, "V2": 2.0}, "chief_couplings": [{"pair": "V1–V2", "distance_Å": 3.66, "neighbours": 3, "spins": "parallel", "J_meV": 11.9}, {"pair": "V1–V2", "distance_Å": 3.7, "neighbours": 3, "spins": "opposed", "J_meV": -1.8}, {"pair": "V1–V1", "distance_Å": 4.99, "neighbours": 6, "spins": "parallel", "J_meV": -0.7}, {"pair": "V1–V1", "distance_Å": 7.36, "neighbours": 6, "spins": "opposed", "J_meV": -0.33}, {"pair": "V2–V2", "distance_Å": 4.99, "neighbours": 6, "spins": "parallel", "J_meV": -0.6}]}, "structure": {"cell": {"a": 4.993, "c": 13.724}, "sites": [["Al", "3a", 0, 0, 0], ["Ti", "3a", 0, 0, 0.4981], ["V", "3a", 0, 0, 0.2028], ["V", "3a", 0, 0, 0.7001], ["O", "9b", 0.0129, 0.3776, 0.2695], ["O", "9b", 0.0207, 0.6492, 0.7636]], "relaxed_in": "r²SCAN+U (U = 1.4 eV on Ti and 1 eV on V)", "starting_structure": "a calculated one from the Alexandria database"}, "ground_state": {"method": "r²SCAN+U", "program": "dft", "energy_above_hull_meV_per_atom": 46, "magnetic_order": "antiferromagnetic"}, "notes_on_the_results": {"notes": ["They are fitted to E = −Σ J e·e over pairs of unit vectors, so a positive J favours parallel spins. There are 10 couplings, out to 7.4 Å, which take in those of longer bonds. Of the couplings, 5 are too small to tell from none, and taken as none. The fit has no separate term for 2 bonds within that reach, the shortest at 6.82 Å, so their couplings are either missing or taken in by others. The fit misses the energies by 0.46 meV per spin, where those energies span 41 meV per spin. With only 7 of the couplings it misses by 0.52, so the others may be standing in for something else, and the results are rough.", "All of one atom's couplings add up to: V1 +38.8, V2 +37.4 meV. In such a sum each counts as positive where it favours this order. In the model, parallel spins lie 6.5 meV per spin above this order, with the structure held.", "In the model this order is stable against every small turn, so no spiral, canting or other order lies lower.", "With the same couplings, quantum spins that all had one S would have mean-field and Curie–Weiss temperatures (S + 1)/S times as large as these classical ones. But the model's moments differ in size, and if the real spins do too, no such factor holds."]}, "run_times": {"this_property": ["r²SCAN+U single point, 15 runs (20 atoms, spin-polarised): from 12 s to 38 s (both of those: 108 k-points) on 16 vCPUs (AMD EPYC), summing to 6.2 min.", "r²SCAN+U single point, 2 runs (10 atoms, 6×6×6 k-mesh, spin-polarised): 15 s each on 4 vCPUs (AMD EPYC).", "UppASD, classical Heisenberg Monte Carlo temperature scan with the model's ground state and spin waves (4 spins and 30 couplings per cell, supercells of some thousands of spins): 25 s on 16 vCPUs (AMD EPYC).", "Together these used 1.8 vCPU-hours."]}}